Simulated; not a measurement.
{"formula": "V4ZnGaC2", "space_group": "P-6m2", "property": "orbital make-up of the electronic states", "method": {"name": "r²SCAN, with Löwdin's projections of the states", "program": "our DFT code", "known_error": "In our tests on 61 crystals, our DFT code and VASP agreed within 0.05 eV on a centre and 1 point on a share nine times in ten, but another choice of orbitals often changes a share by 10 to 60% of itself, and typically moves a centre by 0.1 eV, or by 0.3 for an early metal's d and 0.7 for a metal's p."}, "notes": ["Our DFT code projects the states on free atoms' orbitals, made orthogonal by Löwdin's method, and our own script averages over energy, so counts and shares are approximate.", "A shell's centre is the mean energy of the middle 80% of its filled states, over all its element's atoms, and its marks are the means around their 10% and 90% points. Its count includes its share of the bonds, so a formally empty shell has one too.", "In our tests against measurement (in arXiv:1505.05245 and arXiv:2007.11150), r²SCAN put the d states of Zn and Cd 1.6 to 3.2 eV too high.", "Energies are from the Fermi level, and states are counted down to −17 eV. A shell may have gaps between its marks, so its centre is a mean and needn't be a level. Weight in a distant band can pull a mark far out, and the centre too.", "Densities of states are of both spins, and are converged to about 5%, except beside narrow peaks and in dips. Those at the Fermi level are averaged over about 0.1 eV, so beside a steep edge they take in its tail.", "The rest of the states lies in shells that aren't named, such as most elements' outer s, or in no orbital, as between the atoms. Most metals' empty p shells aren't projected on, so their neighbours' counts and shares take in part of that weight."], "values": {"filled_shells": {"V 3d": {"electrons_per_atom": 3.9, "centre_eV": -2.57, "lower_mark_eV": -6.5, "upper_mark_eV": -0.5}, "Zn 3d": {"electrons_per_atom": 9.9, "centre_eV": -7.0, "lower_mark_eV": -7.3, "upper_mark_eV": -6.6}, "Ga 4s": {"electrons_per_atom": 1.2, "centre_eV": -6.66, "lower_mark_eV": -9.8, "upper_mark_eV": -3.1}, "Ga 4p": {"electrons_per_atom": 2.3, "centre_eV": -3.58, "lower_mark_eV": null, "upper_mark_eV": -1.5}, "C 2p": {"electrons_per_atom": 3.3, "centre_eV": -4.67, "lower_mark_eV": -6.2, "upper_mark_eV": -3.4}}, "states_at_the_fermi_level_per_eV_per_atom": 0.51, "mean_states_per_eV_per_atom_in_ranges_from_the_fermi_level": {"−1.5 to 0 eV": 0.55, "−0.3 to 0 eV": 0.48, "0 to 0.3 eV": 0.56, "0 to 1.5 eV": 0.78}, "shares_at_the_fermi_level_percent": {"V 3d": 88, "Ga 4p": 4, "C 2p": 2, "Zn 3d": 1, "the rest": 5}, "states_at_the_fermi_level_per_eV_per_atom_of_its_element": {"V 3d": 0.89, "Zn 3d": 0.024, "Ga 4s": 0.01, "Ga 4p": 0.16, "C 2p": 0.042}}, "structure": {"cell": {"a": 2.912, "c": 12.869}, "sites": [["V", "2g", 0, 0, 0.3364], ["V", "2h", "1/3", "2/3", 0.1671], ["Zn", "1a", 0, 0, 0], ["Ga", "1d", "1/3", "2/3", 0.5], ["C", "2i", "2/3", "1/3", 0.2501]], "relaxed_in": "r²SCAN", "starting_structure": "a calculated one from the Open Quantum Materials Database"}, "ground_state": {"method": "r²SCAN", "program": "our DFT code", "energy_above_hull_meV_per_atom": 3, "magnetic_order": "none"}, "notes_on_the_results": {"notes": ["Part of Ga 4p lies far down, among the s bands, which pull its lower mark down to −8.3 eV, so that isn't given as a value.", "Within 1.5 eV of the Fermi level the density of states, per eV and atom and averaged over about 0.1 eV, is highest (1.13) at the upper end of that range. Within 1.5 eV of the Fermi level it is lowest (0.42) at −0.50 eV."]}, "run_times": {"this_property": ["Our DFT code, r²SCAN single point with density of states (8 atoms, 588 k-points, 3,380-point k-mesh for the density of states): 52 s on 4 vCPUs (AMD EPYC)."]}}